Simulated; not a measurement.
{"formula": "Y(CO3)(OH)", "space_group": "P2_12_12_1", "property": "a calculation that gave no result", "of": {"calculation": "Bader's analysis"}, "method": {"name": "Bader's analysis, for the crystal as relaxed in r²SCAN", "program": "dft"}, "notes": ["The remaining notes are on the crystal's structure and ground state.", "The gap in r²SCAN is typically 20 to 30% too narrow, by our tests."], "structure": {"cell": {"a": 4.807, "b": 6.979, "c": 8.497}, "sites": [["Y", "4a", 0.0187, 0.1189, 0.1642], ["H", "4a", 0.1223, 0.2547, 0.4659], ["C", "4a", 0.0062, 0.0473, 0.8314], ["O", "4a", -0.0025, 0.2988, 0.3839], ["O", "4a", 0.0244, 0.4457, 0.7919], ["O", "4a", 0.2029, 0.6095, 0.5901], ["O", "4a", 0.2472, 0.9196, 0.3833]], "relaxed_in": "r²SCAN", "starting_structure": "a calculated one from the Alexandria database"}, "ground_state": {"method": "r²SCAN", "program": "dft", "energy_above_hull_meV_per_atom": 0, "magnetic_order": "none"}, "notes_on_the_results": {"notes": ["The DFT code has no result, since this run didn't finish."]}, "run_times": {"this_calculation": ["r²SCAN single point with Bader charges, stopped by an error, 3 runs (28 atoms, 144 k-points): 1.9 to 4.3 min each on 16 vCPUs (Intel Xeon), summing to 9.5 min."]}}